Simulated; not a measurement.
{"formula": "PtCrSnO6", "space_group": "P4_2nm", "property": "magnetic ground state among collinear orders", "method": {"name": "r²SCAN", "program": "dft", "known_error": "On insulators without a U in our tests, it told rightly whether a magnet has a net moment or is an antiferromagnet in 124 of 135, missed measured ordered moments by 0.4 μB on average, and gave an order to 9 of 22 that really have none. Its competing phases and elements may have used one too. Put on one zero, their energies agreed within 0.13 meV per atom in nine of ten, but about one magnetic run in fifty ended in another state."}, "notes": ["The moments are spins alone, and a site's is that within a sphere whose radius is about 0.4 of its atom's shortest bond.", "A label such as O2 counts that element's sites, in the structure's order.", "The values with spin–orbit coupling rest on a further run, with no atom moved and the spins started along c. All the others leave it out."], "caution": "Some of these results are doubtful; see the notes after them.", "structure": {"cell": {"a": 4.569, "c": 9.321}, "sites": [["Pt", "2a", 0, 0, 0], ["Cr", "2a", 0, 0, 0.3354], ["Sn", "2a", 0, 0, 0.6662], ["O", "4c", 0.185, 0.185, 0.1726], ["O", "4c", 0.2026, 0.2026, 0.8363], ["O", "4c", 0.1931, 0.1931, 0.4937]], "relaxed_in": "r²SCAN", "starting_structure": "a calculated one from the Alexandria database"}, "values": {"magnetic_order": "ferromagnetic", "kind_of_order_is_decided_in_this_method": true, "net_moment_μB_per_formula_unit": 2.0, "magnetisation_T": 0.24, "site_moments_μB": {"Pt": -0.05, "Cr": 1.85, "O2": -0.06}, "with_spin_orbit": {"sizes_of_spin_moments_μB": {"Cr": 1.86}, "net_spin_moment_μB_per_formula_unit": 2.01}, "without_it_on_the_same_k_points": {"sizes_of_spin_moments_μB": {"Cr": 1.85}, "net_spin_moment_μB_per_formula_unit": 2.0}, "list_of_orders": [{"order": "parallel spins", "energy_meV_per_magnetic_atom": 0}, {"order": "spins opposed in all of the Cr–Cr pairs at 4.57 Å and half at 5.67 Å", "energy_meV_per_magnetic_atom": 6.1}, {"order": "spins opposed in none of the Cr–Cr pairs at 4.57 Å and half at 5.67 Å", "energy_meV_per_magnetic_atom": 9.7}, {"order": "spins opposed in half of the Cr–Cr pairs at 4.57 Å and half at 5.67 Å", "energy_meV_per_magnetic_atom": 14.0}]}, "ground_state": {"method": "r²SCAN", "program": "dft", "energy_above_hull_meV_per_atom": 46}, "notes_on_the_results": {"notes": ["By their coarse meshes of k-points, the list's energies can be several meV off.", "This is the lowest state found from 13 collinear starts. The list's distances and energies, per Cr, are from rougher runs with fewer k-points, on the structure relaxed from parallel spins. With the two compared states relaxed and with the full k-points, the best other state of short period lies 15.0 meV per Cr higher. An order that turns over less often, as with two layers up and two down, lies closer to parallel spins, at +5.8 meV per Cr with the full k-points, but isn't counted as the best other state. At least one more order whose period is longer than the shortest in its direction lies closer too, and isn't counted either. The list leaves out further states, from +15.9 up.", "Without a U, the gap in r²SCAN of a compound with moments on an open d shell can be several times too narrow."]}}